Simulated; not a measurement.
{"formula": "Y2Co2B2CN", "space_group": "P4mm", "property": "relaxed structure and formation energy", "method": {"name": "r²SCAN", "program": "dft", "known_error": "On magnetic metals in our tests, it missed measured formation enthalpies by 0.08 eV per atom and volumes by 2% on average. Its competing phases and elements may have used any of our builds. Put on one zero, their energies agreed within 0.13 meV per atom in nine of ten, but about one magnetic run in fifty ended in another state."}, "notes": ["A learned potential took the relaxation's first steps, and DFT finished it. No distortion of lower symmetry was looked for, except any that an order of spins or orbitals brings, so the crystal may be unstable against one.", "The hull is built from a list of measured and predicted phases of these elements, in the same method. Most of those were relaxed by a learned potential and then loosely by DFT, which in a few left the potential's cell as it was.", "In our tests the cohesive energies of 22 transition metals missed by 0.4 eV per atom on average, and a compound carries its elements' errors in proportion.", "The states at the Fermi level are averaged over about 0.1 eV.", "A label such as Y1 counts that element's sites, in the structure's order.", "Our list of phases has no other structure of this formula, so none was compared.", "r²SCAN can give a metal moments that are too large, or that the real one lacks, and can choose the wrong order."], "values": {"formation_energy_eV_per_atom": -0.797, "energy_above_hull_meV_per_atom": 35, "cohesive_energy_eV_per_atom": 6.11, "band_gap_eV": 0.0, "states_at_fermi_level_per_eV_per_atom": 0.42, "unenhanced_sommerfeld_coefficient_mJ_per_K2_per_mol_of_atoms": 0.99, "density_g_per_cm3": 6.15, "volume_Å3_per_atom": 11.59, "magnetic_order": "antiferromagnetic", "kind_of_order_is_decided_in_this_method": true, "net_moment_μB_per_formula_unit": 0.0, "dimensions_of_bonding": 3, "is_polar": true, "nearest_neighbours_Å": {"B–N": 1.48, "B–C": 1.53, "Co–B": 2.08, "Y–N": 2.38, "Y–C": 2.42}, "neighbours": {"Y1": "1 C at 2.42 Å, 4 N at 2.48 Å, 4 B at 2.83 Å, 4 Co at 3.04 Å and 8 Y (4 at 3.50 and 4 at 3.52 Å) [1 more B at 3.61 Å]", "Y2": "1 N at 2.38 Å, 4 C at 2.48 Å, 4 B at 2.87 Å, 4 Co at 3.12 Å and 8 Y (4 at 3.50 and 4 at 3.52 Å)", "Co": "4 B at 2.08 Å, 4 Co at 2.48 Å and 4 Y (2 at 3.04 and 2 at 3.12 Å) [CoB₄ tetrahedron, angles 107 to 115°]", "B1": "1 C at 1.53 Å and 4 Co at 2.08 Å", "B2": "1 N at 1.48 Å and 4 Co at 2.08 Å", "C": "1 B at 1.53 Å and 5 Y (1 at 2.42 and 4 at 2.48 Å)", "N": "1 B at 1.48 Å and 5 Y (1 at 2.38 and 4 at 2.48 Å)"}, "lowest_mixture_of_other_formulas": [{"formula": "Y3Co2B2N3", "space_group": "I4/mmm", "share_of_atoms": 0.417, "formation_energy_eV_per_atom": -1.314, "structure_is_from": "Alexandria"}, {"formula": "YCo2B2", "space_group": "I4/mmm", "share_of_atoms": 0.312, "formation_energy_eV_per_atom": -0.526, "structure_is_from": "the Materials Project"}, {"formula": "YCoC2", "space_group": "Cc", "share_of_atoms": 0.167, "formation_energy_eV_per_atom": -0.387, "structure_is_by_analogy": true}, {"formula": "YB2C2", "space_group": "P4/mbm", "share_of_atoms": 0.104, "formation_energy_eV_per_atom": -0.537, "structure_is_from": "the Materials Project"}], "energy_above_that_mixture_meV_per_atom": 35}, "structure": {"cell": {"a": 3.502, "c": 7.563}, "sites": [["Y", "1a", 0, 0, 0], ["Y", "1b", 0.5, 0.5, 0.3305], ["Co", "2c", 0.5, 0, 0.6713], ["B", "1a", 0, 0, 0.5222], ["B", "1b", 0.5, 0.5, 0.8201], ["C", "1a", 0, 0, 0.3202], ["N", "1b", 0.5, 0.5, 0.0158]], "relaxed_in": "r²SCAN", "before_relaxation": {"source": "a calculated one from the Open Quantum Materials Database", "space_group": "P4mm", "cell": {"a": 3.522, "c": 7.556}, "sites": [["Y", "1a", 0, 0, 0], ["Y", "1b", 0.5, 0.5, 0.3316], ["Co", "2c", 0.5, 0, 0.6715], ["B", "1a", 0, 0, 0.5196], ["B", "1b", 0.5, 0.5, 0.8222], ["C", "1a", 0, 0, 0.3176], ["N", "1b", 0.5, 0.5, 0.0175]]}}, "notes_on_the_results": {"notes": ["Through its 1 C and 4 N, Y1 shares edges with 8 Y, and corners with 4 Y (Y–N–Y 174°). Through its 4 C and 1 N, Y2 shares edges with 8 Y, and corners with 4 Y (Y–C–Y 176°). That count leaves out Co and B.", "The formation energy is relative to hcp Y (ferromagnetic in r²SCAN, unlike the real metal; the moments lower that metal by about 40 meV per Y atom), ferromagnetic fcc Co (lower in r²SCAN than its usual form), α-rhombohedral B, graphite and N₂ molecules."]}, "run_times": {"relaxation_and_ground_state": ["The learned potential PET-OMat, first guess at the structure, which DFT may not use (8 atoms): 13 s on 4 vCPUs (AMD EPYC).", "r²SCAN single point, 7 runs: from 10 s (8 atoms, 100 k-points, spin-polarised) to 51 s (8 atoms, 968 k-points, spin-polarised) on 4 vCPUs (AMD EPYC), summing to 3.3 min.", "r²SCAN single point, 6 runs (spin-polarised): from 9 s (16 atoms, 512 k-points) to 42 s (16 atoms, 480 k-points) on 16 vCPUs (AMD EPYC), summing to 2.8 min.", "r²SCAN relaxation, 3 runs (spin-polarised): from 20 s (8 atoms, 432 k-points, 8 steps) to 67 s (32 atoms, 147 k-points, 6 steps) on 16 vCPUs (AMD EPYC), summing to 2.1 min.", "r²SCAN single point, 2 runs (spin-polarised, light settings): 70 s (16 atoms, 256 k-points) and 2.6 min (8 atoms, 486 k-points) on 4 vCPUs (AMD EPYC).", "r²SCAN single point (16 atoms, 243 k-points, spin-polarised, light settings): 18 s on 16 vCPUs (AMD EPYC).", "r²SCAN single point with band energies (16 atoms, 512 k-points, bands at 130 k-points, spin-polarised): 32 s on 16 vCPUs (AMD EPYC).", "Together these used 2.0 vCPU-hours."]}}